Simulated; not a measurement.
{"formula": "Na2CaV4O12", "space_group": "P4/nbm", "property": "elastic stiffness", "method": {"name": "r²SCAN, from the stresses under strains of about 1% with the atoms relaxed, at 0 K", "program": "dft", "known_error": "In our tests of r²SCAN on semiconductors and insulators without moments, the bulk modulus was typically 6% from the measured one (167 crystals), and the shear modulus 4%, mostly too high (57)."}, "notes": ["The constants are the independent ones, in Voigt's notation, with x along a and y in the plane of a and b.", "The first three moduli are a polycrystal's, as Hill's means of Reuss's and Voigt's bounds, and they give the sound speeds and the Debye temperature. The hydrostatic bulk modulus is a single crystal's, in the limit of zero pressure. The minimum conductivity is Cahill's estimate of what vibrations alone would carry in the same solid fully disordered, at high temperature, and isn't the crystal's.", "An elastically stable crystal can still have unstable vibrations.", "The remaining notes are on the crystal's structure and ground state.", "In a chromate or an alkali metal's vanadate, the gap in r²SCAN can be too wide, as four were by 15 to 23% in our tests."], "structure": {"origin_choice": 2, "cell": {"a": 10.351, "c": 4.943}, "sites": [["Na", "4e", 0, 0, 0], ["Ca", "2a", 0.25, 0.25, 0], ["V", "8l", 0.527, 0.25, 0.5], ["O", "8m", 0.1291, 0.8709, 0.3502], ["O", "16n", 0.0604, 0.1834, 0.2594]], "relaxed_in": "r²SCAN", "starting_structure": "a calculated one from the Materials Project"}, "values": {"bulk_modulus_GPa": 49.4, "shear_modulus_GPa": 30.0, "young_modulus_GPa": 74.9, "poisson_ratio": 0.25, "elastically_stable": true, "elastic_constants_GPa": {"C11": 93.2, "C12": 33.4, "C13": 30.4, "C33": 73.2, "C44": 32.7, "C66": 30.5}, "density_g_per_cm3": 3.02, "hydrostatic_bulk_modulus_GPa": 48.9, "bulk_modulus_bounds_GPa": [48.9, 49.8], "shear_modulus_bounds_GPa": [29.8, 30.2], "universal_anisotropy_index": 0.08, "bulk_over_shear_modulus": 1.64, "young_moduli_along_x_y_z_GPa": [75.2, 75.2, 58.6], "linear_compressibilities_along_x_y_z_per_TPa": [5.77, 5.77, 8.87], "longitudinal_sound_speed_km_per_s": 5.44, "transverse_sound_speed_km_per_s": 3.15, "mean_sound_speed_km_per_s": 3.5, "debye_temperature_K": 433, "minimum_lattice_thermal_conductivity_W_per_m_K": 1.1}, "ground_state": {"method": "r²SCAN", "program": "dft", "energy_above_hull_meV_per_atom": 0, "magnetic_order": "none"}, "run_times": {"this_property": ["r²SCAN relaxation in a fixed cell for the elastic constants, 5 runs (38 atoms, 32 k-points): from 21 s (5 steps) to 37 s (6 steps) on 16 vCPUs (AMD EPYC), summing to 2.5 min."]}}